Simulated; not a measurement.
{"material": "amorphous Sb₂₆Ge₂₀S₄₉Se₅", "nominal_atomic_percent": {"Ge": 20.0, "S": 49.0, "Sb": 26.0, "Se": 5.0}, "how_its_cells_were_made": "A learned potential (a NEP) cooled 6 melts of about 100 atoms (starting temperature 1200 K) at 0.7 K/ps, under 0.3 GPa, and another, PET-MAD, annealed them. VASP, in r²SCAN+rVV10 without spin, then relaxed each glass's atoms and volume at 0 K. The melts were cooled under a load, which was chosen to bring six trial glasses near their measured densities. So fast a quench leaves more disorder than a real glass has, and the composition may really crystallise or unmix.", "cells": 6, "density": {"method": "The volume that VASP's r²SCAN+rVV10 gave after the learned potential's quench.", "known_error": "It was about 4% under the measured density in 32 chalcogenide glasses and films.", "g_per_cm3": 3.95}, "thermal_conductivity": {"method": "Calculated by the harmonic theory of Allen and Feldman, in r²SCAN+rVV10 without spin, by our plane-wave PAW DFT code. That relaxed each cell's atoms again at its volume, to 0.003 eV/Å, and found its force constants by perturbation theory, at 300 eV and Γ. They were interpolated to 4×4×4 wavevectors, with the long-ranged forces of the Born charges. A mode's diffusivity sums its couplings to the others by the heat flux, and we gave that sum's delta function a Gaussian's standard deviation of 0.49 to 0.5 meV, which is four spacings of the lower half of the modes. The modes have Bose–Einstein statistics, and the structure is frozen at every temperature. Anharmonicity, the long free paths of sound waves, any electrons' heat and a film's interfaces are left out.", "known_error": "It usually reads low, and it failed its check on changes. For about 35 chalcogenide glasses and films at room temperature, it gave a median of about 0.75 of the measured value, and 0.6 to 1.15 for eight in ten. Most bulk selenides read about 0.7, as did Ge₂Sb₂Te₅, the best-measured film, while one laboratory's films and two Te-rich glasses mostly read high. It followed the changes among bulk Ge–Ga–Se glasses, but among like tellurides it did worse than assuming none. Other temperatures are unchecked, and many such glasses soften or crystallise below 600 K.", "numerical_tests": "In tests on about ten chalcogenide cells, another k-point moved the value at 300 K by up to 4%, and the recommended 500 eV by about 1% at most. Leaving out the Born charges' forces lowered it by 2 to 6%. VASP's force constants, with our own sum, gave 7% more in one cell. Twice the atoms moved GeSe₂'s by −1 ± 3%.", "cautions": ["Some of these results are doubtful; see the notes after them."], "at_300_k_w_per_m_k": 0.176, "its_standard_error_over_the_cells": 0.006, "by_cell_at_300_k_w_per_m_k": {"1": 0.162, "2": 0.178, "3": 0.187, "4": 0.169, "5": 0.166, "6": 0.197}, "thermal_diffusivity_at_300_k_mm2_per_s": 0.128, "by_temperature_w_per_m_k": {"100 K": 0.149, "150 K": 0.163, "200 K": 0.17, "250 K": 0.174, "300 K": 0.176, "400 K": 0.179, "500 K": 0.18, "600 K": 0.181}, "notes_on_the_results": {"cautions": ["In cell 1, some interpolated modes away from Γ are imaginary, and are left out."]}}, "minimum_thermal_conductivity": {"method": "Cahill and Pohl's formula, for comparison, with the speeds of sound from Voigt's averages of VASP's r²SCAN+rVV10 elastic constants. For those a learned potential proposed how the ions follow a strain.", "known_error": "It reads high. For about 35 chalcogenides, the value at 300 K was a median 1.3 times the measured one, and 1.1 to 2.1 for eight in ten. Such cells' Young's moduli average about 14% under the measured ones, so the speeds are probably a little low.", "longitudinal_and_transverse_speeds_km_per_s": [2.67, 1.47], "at_300_k_w_per_m_k": 0.33, "at_high_temperature_w_per_m_k": 0.34}, "thermodynamics": {"method": "Our harmonic sums over the same r²SCAN+rVV10 modes of our DFT code, at constant volume.", "known_error": "They weren't checked against measurements. They leave out anharmonicity, expansion, the glass transition and the configurational entropy.", "heat_capacity_j_per_g_k": {"100 K": 0.229, "150 K": 0.286, "200 K": 0.318, "250 K": 0.337, "300 K": 0.348, "400 K": 0.361, "500 K": 0.367, "600 K": 0.371}, "vibrational_entropy_at_300_k_j_per_k_and_mole_of_atoms": 35.9, "zero_point_energy_mev_per_atom": 33.8}, "vibrations": {"method": "Our sums over the same harmonic r²SCAN+rVV10 modes and Allen–Feldman diffusivities of our DFT code, with the cells pooled. A participation ratio is 1 where all atoms share a mode's energy equally.", "known_error": "They weren't checked against measurements. In four cells of various glasses, VASP's wavenumbers agreed within about 5 cm⁻¹ (root mean square). So small a cell describes the lowest band poorly, and overstates a localised mode's participation ratio.", "columns": ["per cent of the modes", "their mean diffusivity in mm²/s", "per cent of the conductivity at 300 K", "their mean participation ratio at Γ", "per cent of the infrared intensity at Γ, by the Born charges of every cell"], "by_wavenumber_per_cm": {"0 to 50": [11.4, 0.367, 35.5, 0.35, 2.1], "50 to 100": [20.2, 0.193, 32.8, 0.39, 5.9], "100 to 150": [18.3, 0.103, 15.6, 0.33, 8.8], "150 to 200": [12.2, 0.053, 5.2, 0.19, 9.9], "200 to 250": [5.9, 0.03, 1.4, 0.07, 8.7], "250 to 300": [9.1, 0.057, 3.8, 0.1, 24.2], "300 to 350": [11.4, 0.046, 3.6, 0.11, 19.7], "350 to 400": [8.7, 0.031, 1.8, 0.1, 16.2], "400 to 450": [2.8, 0.021, 0.4, 0.06, 4.5]}}, "dielectric_response": {"method": "Perturbation theory in r²SCAN+rVV10 by our DFT code, on one shifted k-point, with the ions' part from the harmonic modes at Γ. One soft mode can dominate that part in a cell, so these are medians over every cell.", "known_error": "These weren't checked against measurements, and defect levels in a quenched cell's gap can inflate them. In 99 chalcogenide cells the electronic constant was a median 6% above that of a method in VASP, and the static one 9%. In cells 2, 3, 5 and 6, the program warned that the k-points may be too few for this response.", "electronic_dielectric_constant": 8.23, "static_dielectric_constant": 19.7, "mean_born_charges_e": {"Ge": 2.46, "S": -1.9, "Sb": 2.0, "Se": -1.67}}, "run_times": ["r²SCAN+rVV10 relaxation, perturbation theory with a field and Allen–Feldman sums in our DFT code, 6 runs (100 atoms): 666 to 950 s each on 16 vCPUs (AMD EPYC)."]}